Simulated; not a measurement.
{"formula": "Tl2InGaCl6", "space_group": "R-3", "property": "refractive index and optical absorption", "method": {"name": "r²SCAN+rVV10 by independent particles, moved to HSE06's gap, without excitons, local fields, phonons or spin–orbit coupling", "program": "dft", "known_error": "In our tests on 54 crystals with direct gaps over 1.2 eV, it missed the refractive index measured below the gap by 3% on average, while Abbe numbers were about a quarter too high, and absorption near the edge was often only half the measured."}, "notes": ["The onsets share the error of HSE06's gap. In our tests on 150 semiconductors to which it gave 1 to 4 eV, HSE06 missed the measured gap by 0.3 eV on average, and was up to about 1 eV too narrow in ionic ones.", "In our tests on five halides of Tl or Pb, HSE06's gap with the coupling was 0.4 to 1.0 eV narrower than the measured one.", "Coordinates of k are in the reciprocal axes of the conventional cell.", "The remaining notes are on the crystal's structure and ground state.", "Without spin–orbit coupling, the gap in r²SCAN+rVV10 of a halide of Tl or Pb is typically about 10% too narrow."], "structure": {"cell": {"a": 7.676, "c": 16.687}, "sites": [["Tl", "6c", 0, 0, 0.2465], ["In", "3a", 0, 0, 0], ["Ga", "3b", 0, 0, 0.5], ["Cl", "18f", 0.0384, 0.4356, 0.7536]], "relaxed_in": "r²SCAN+rVV10", "starting_structure": "a calculated one from the Alexandria database"}, "values": {"refractive_index_at_long_wavelengths": 2.03, "electronic_permittivity": 4.14, "refractive_index_at_589_nm": 2.13, "refractive_index_at_589_nm_by_polarisation": {"across c": 2.15, "along c": 2.07}, "birefringence_at_long_wavelengths": 0.058, "birefringence_at_589_nm": 0.078, "abbe_number": 14, "onset_of_direct_absorption_at_1_per_μm_eV": 3.37, "onset_above_band_gap_eV": 0.37, "onset_of_direct_absorption_at_10_per_μm_eV": 3.39, "direct_absorption_at_589_nm_per_μm": 0, "efficiency_of_an_ideal_solar_cell_0.5_μm_thick_by_direct_absorption_percent": 1.6}, "ground_state": {"method": "r²SCAN+rVV10", "program": "dft", "energy_above_hull_meV_per_atom": 68, "magnetic_order": "none"}, "notes_on_the_results": {"notes": ["Every transition is moved up by 0.56 eV, which makes the least direct gap 3.37 eV, as in HSE06. The band gap in HSE06 is 3.00 eV, and without phonons nothing is absorbed between the two.", "The transition across r²SCAN+rVV10's least direct gap, at the zone-boundary point k = (0.5, 0, 0.5), is allowed: its Kane energy 2|p|²/m is 2.36 eV, as a mean over polarisations (3.3 across c and 0.56 along c).", "Up to 10 eV, the mean ε₂, smoothed by 0.1 eV, has peaks of 3.0 at 3.6 eV and 7.5 at 6.9 eV.", "Sunlight (AM1.5G) offers 1.9 mA/cm² above the band gap of 3.00 eV, of which a film 500 nm thick on a mirror, with no reflection at its front, absorbs 0.7 by direct transitions. With only the radiative loss of a perfect absorber with that gap, a film's efficiency would be 1.6%. With so indirect a gap a real film also absorbs with a phonon's help, as silicon does, and could be far more efficient.", "The remaining notes are on the crystal's structure and ground state.", "The crystal's relaxation began in space group R3 with 10 atoms in the primitive cell, and ended within 0.03 Å of the higher symmetry of space group R-3."]}, "run_times": {"this_property": ["HSE06 single point with band energies (10 atoms, 50 k-points, bands at 2 k-points): 32 s on 16 vCPUs (Intel Xeon).", "r²SCAN+rVV10 single point with independent-particle optics (10 atoms, 4×4×4 k-mesh, 98 bands, k·p interpolation between the k-points): 35 s on 4 vCPUs (Intel Xeon).", "r²SCAN+rVV10 single point with independent-particle optics (10 atoms, 4×4×4 k-mesh, 1 k-point for the optics, 22 empty bands): 50 s on 4 vCPUs (Intel Xeon).", "Together these used 14 vCPU-minutes."]}}